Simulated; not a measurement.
{"formula": "Ca4SnSb", "space_group": "P4/mmm", "property": "optical response and colour of a metal", "method": {"name": "r²SCAN", "program": "dft", "known_error": "In our tests on 21 metals, its reflectance near 633 nm missed the measured one by 4 percentage points in the median, but by 19 to 28 in copper, TiN and AuAl₂, and in an earlier test by 38 in VN."}, "notes": ["The spectrum is that of independent particles, without local fields or spin–orbit coupling. The free electrons' damping isn't calculated, but taken as 0.1 eV. The transitions between bands are smeared by 0.1 eV, and their lifetimes, which would smooth peaks and dips, are left out.", "A reflectance is a flat surface's at normal incidence, and the colour is that of its mirror reflection in daylight. They and ε are means over polarisations. The film is free-standing and has that mean ε, and the sunlight is AM1.5G. The sphere is far smaller than the wavelength, and a value for a range is a mean over photon energy.", "The lowest plasmon is taken as the first energy at which ε₁ rises through zero with an ε₂ under 2, or under 5 if that zero is sharp. The strongest peak of energy loss can lie far higher."], "structure": {"cell": {"a": 5.282, "c": 7.441}, "sites": [["Ca", "4i", 0, 0.5, 0.2454], ["Sn", "1a", 0, 0, 0], ["Sb", "1d", 0.5, 0.5, 0.5]], "relaxed_in": "r²SCAN", "starting_structure": "a calculated one from the Alexandria database"}, "values": {"unscreened_plasma_energy_of_free_electrons_eV": 2.4, "least_unscreened_plasma_energy_over_polarisations_eV": 2.33, "polarisation_of_plasmon_and_onset": "none, as they are those of the mean ε", "lowest_plasmon_eV": 0.78, "interband_onset_eV": null, "width_of_clear_window_above_plasmon_eV": 0.31, "reflectance_percent": {"450 nm": 35, "550 nm": 34, "633 nm": 30, "650 nm": 29}, "permittivity_at_633_nm": {"ε1": 10, "ε2": 4.3}, "interband_ε2": {"0.5 eV": 0.19, "0.75 eV": 0.08, "1 eV": 0.16, "1.25 eV": 3.5, "1.5 eV": 2.5, "2 eV": 4.7, "3 eV": 11, "5 eV": 5.7}, "colour_CIELAB": {"L*": 64, "a*": -2, "b*": -2, "C*": 3}, "sunlight_absorbed_by_an_opaque_piece_percent": 70, "daylight_through_a_10_nm_film_percent": 46, "width_of_hyperbolic_range_eV": 0.0, "absorption_of_a_small_sphere_in_water_um2_per_um3": {"400 to 700 nm": 9.7, "700 to 1350 nm": 3.1}, "mean_interband_ε2_from_800_to_2500_nm": 1.3}, "ground_state": {"method": "r²SCAN", "program": "dft", "energy_above_hull_meV_per_atom": 43, "magnetic_order": "none"}, "notes_on_the_results": {"notes": ["The free electrons' plasma energy is 2.40 eV (2.3 across c and 2.5 along c). With the transitions between bands, the lowest plasmon lies at 0.78 eV, where the mean ε₁ rises through zero and ε₂, with the free electrons' part, is 1.3. By axis, the lowest plasmons are: 0.76 eV across c and 0.82 eV along c.", "Up to 8 eV, the mean ε₂ of the transitions between bands has local peaks of 3.7 at 1.3 eV, 12 at 3.6 eV and 8.9 at 4.6 eV. It is already over 1 at 0.3 eV, the lowest energy that is looked at, so no onset is given. But it falls under 1 higher up. Counting only energies below 5 eV, it stays there longest from 0.33 eV, and that stretch ends at 1.09 eV. It stays under 1 from the plasmon up to 1.09 eV, which is a clear window of 0.31 eV.", "At 633 nm, depending on the polarisation, it reflects 31% across c and 28% along c, a contrast of 3 points.", "Between 0.5 and 5 eV, a small sphere of it in water absorbs with its most prominent peak at 0.67 eV, where its cross-section for each volume is 30 μm² per μm³ and ε is −2.9 + 1.9i for the polarisation that absorbs most. By 5 eV that cross-section has risen further, to 89. The sphere's plasmon needs ε₁ near −3.5 and a small ε₂.", "From 3.85 eV to 4.25 eV, ε₁ is negative for one polarisation and positive for another, and that is the widest of several such stretches. But to count as hyperbolic it has to be larger in size than ε₂ in both, and no such range is 0.05 eV wide. Within that stretch it comes nearest at 4.08 eV, where ε is 1.6 + 7.8i across c and −1.5 + 6.0i along c."]}, "run_times": {"this_property": ["r²SCAN single point with independent-particle optics (6 atoms, 256 k-points, 112 bands, k·p interpolation between the k-points): 66 s on 4 vCPUs (AMD EPYC)."]}}